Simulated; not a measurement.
{"formula": "Ga2GePo", "space_group": "I-42d", "property": "relaxed structure and formation energy", "method": {"name": "r²SCAN+rVV10", "program": "our DFT code", "known_error": "On compounds with a large volume per atom in our tests, it missed measured formation enthalpies by 0.06 eV per atom and volumes by 1.7% on average."}, "notes": ["A learned potential took the relaxation's first steps, and DFT finished it. No distortion of lower symmetry was looked for, except any that an order of spins or orbitals brings, so the crystal may be unstable against one.", "The values with spin–orbit coupling rest on a further run, with no atom moved. All the others leave it out. In our tests on six compounds, our DFT code and VASP differed by 0.01 eV per atom on average in the coupling's effect on the formation energy.", "The hull is built from a list of measured and predicted phases of these elements, in the same method. Most of those were relaxed by a learned potential and then loosely by DFT, which in a few left the potential's cell as it was.", "Without spin–orbit coupling, which lowers free atoms of Tl, Pb, Bi and Po, the cohesive energy is too high.", "The density takes Po's mass number as 209.", "Our list of phases has no other structure of this formula, so none was compared.", "Nearly all the compounds of Po from which the hull is built are copies of like elements' compounds, so a missing competing phase is likelier than usual.", "Polonium has no stable isotope, so this crystal is radioactive."], "caution": "Some of these results are doubtful; see the notes after them.", "values": {"formation_energy_eV_per_atom": -0.118, "energy_above_hull_meV_per_atom": 6, "cohesive_energy_eV_per_atom": 3.26, "band_gap_eV": 0.0, "states_at_fermi_level_per_eV_per_atom": 0.001, "unenhanced_sommerfeld_coefficient_mJ_per_K2_per_mol_of_atoms": 0.003, "density_g_per_cm3": 6.36, "volume_Å3_per_atom": 27.49, "magnetic_order": "none", "formation_energy_with_spin_orbit_eV_per_atom": -0.073, "band_gap_with_spin_orbit_eV": 0.0, "states_at_fermi_level_with_spin_orbit_per_eV_per_atom": 0.0, "dimensions_of_bonding": 3, "is_polar": false, "nearest_neighbours_Å": {"Ga–Ge": 2.44, "Ga–Po": 2.82}, "neighbours": {"Ga": "2 Ge at 2.44 Å (122° apart) and 2 Po at 2.82 Å", "Ge": "4 Ga at 2.44 Å [tetrahedron, angles 104 to 112°]", "Po": "4 Ga at 2.82 Å [tetrahedron, angles 107 to 115°]"}, "shortest_distances_of_other_pairs_Å": {"Ga–Ga": 3.83}, "lowest_mixture_of_other_formulas": [{"formula": "GaPo", "space_group": "C2/m", "share_of_atoms": 0.5, "formation_energy_eV_per_atom": -0.25, "structure_is_by_analogy": true}, {"formula": "Ga", "share_of_atoms": 0.25}, {"formula": "Ge", "share_of_atoms": 0.25}], "energy_above_that_mixture_meV_per_atom": 6}, "structure": {"cell": {"a": 6.04, "c": 12.055}, "sites": [["Ga", "8d", 0.1952, 0.25, 0.125], ["Ge", "4a", 0, 0, 0], ["Po", "4b", 0, 0, 0.5]], "relaxed_in": "r²SCAN+rVV10", "before_relaxation": {"source": "a guess, made by putting other elements into another crystal's structure, with its cell estimated from like compounds, by learned potentials and a fit to DFT's volumes", "space_group": "I-42d", "cell": {"a": 6.059, "c": 12.134}, "sites": [["Ga", "8d", 0.1941, 0.25, 0.125], ["Ge", "4a", 0, 0, 0], ["Po", "4b", 0, 0, 0.5]]}}, "notes_on_the_results": {"notes": ["The states at the Fermi level are averaged over about 0.1 eV. The mesh of k-points doesn't resolve so few, so they and the Sommerfeld coefficient are only rough.", "The formation energy is relative to α-Ga, diamond Ge and simple cubic Po.", "The relaxed crystal is itself among the listed phases, one built by analogy with a form of Ga₂GeTe.", "No moments survive from a start with parallel spins.", "Any gap is under 0.05 eV, as the valence and conduction bands touch or nearly do.", "With spin–orbit coupling it has no gap, as the valence and conduction bands touch. Without it there is none, as they touch.", "Its bands, in r²SCAN+rVV10, touch or overlap only slightly, and that functional can close a real gap."]}, "run_times": {"relaxation_and_ground_state": ["The learned potential PET-MAD, first guess at the structure, which DFT may not use (8 atoms): 10 s on 4 vCPUs (Intel Xeon).", "Our DFT code, r²SCAN+rVV10 single point, 4 runs (8 atoms): from 23 s (147 k-points, light settings) to 2.3 min (75 k-points, spin-polarised) on 4 vCPUs (Intel Xeon), summing to 5.0 min.", "Our DFT code, r²SCAN+rVV10 relaxation (8 atoms, 200 k-points, 6 steps): 38 s on 16 vCPUs (AMD EPYC).", "Our DFT code, r²SCAN+rVV10 single point with band energies, 2 runs (8 atoms, 200 k-points): 30 s (bands at 112 k-points) and 67 s (bands at 301 k-points) on 16 vCPUs (Intel Xeon).", "Our DFT code, r²SCAN+rVV10 single point with band energies (8 atoms, 200 k-points, bands at 10 k-points): 71 s on 4 vCPUs (Intel Xeon).", "Our DFT code, r²SCAN+rVV10 single point with density of states (8 atoms, 5×5×5 k-mesh, 10×10×10 k-mesh for the density of states): 25 s on 16 vCPUs (Intel Xeon).", "Our DFT code, r²SCAN+rVV10+SOC single point with density of states (8 atoms, 5×5×5 k-mesh, 10×10×10 k-mesh for the density of states): 2.3 min on 16 vCPUs (Intel Xeon).", "Our DFT code, r²SCAN+rVV10+SOC single point with band energies, 2 runs (8 atoms, 5×5×5 k-mesh): 44 s (bands at 9 k-points) and 4.0 min (with a search for the band edges over many further k-points) on 16 vCPUs (Intel Xeon).", "Together these used 3.0 vCPU-hours."]}}